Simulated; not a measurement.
{"formula": "Rb2WO4", "space_group": "C2/m", "property": "point defect", "of": {"defect": "interstitial H"}, "method": {"name": "DD-RSH-CAM supercell at one k-point, with the atoms held where r²SCAN left them after a search in PBEsol, and corrected for its size", "program": "VASP 6.6.1, with our DFT code for the band gap and the permittivities, and pydefect 0.10.1 for the correction", "known_error": "Hydrogen's levels were 0.13 eV from measured ones on average in eight semiconductors, though in wide gaps it came out deep where a shallow state is also seen."}, "notes": ["Charges from +1 to −1 were calculated, in a supercell of 56 atoms whose images lie 10.1 Å apart. There, at one mean-value k-point, away from Γ, VASP relaxed eleven defect structures with PBEsol, and then, with r²SCAN, the best at each charge that the defect held. A relaxation stops, often at its first step in the second functional, once it is predicted to gain under 4 meV more in the first or 8 meV in the second, and that gain is counted. One that runs out of steps may have up to 50 meV left. The size correction (after Kumagai and Oba) uses a static permittivity of 5.0 to 8.0 by axis.", "VASP then ran DD-RSH-CAM on three of the defect's structures and on the perfect cell, with the atoms held. Those are the states that were stable in r²SCAN or might become so, and the hybrid hasn't tested any other charge. The valence-band top is the perfect cell's highest level, moved by r²SCAN's step from its k-point to the true top, and the gap of 8.7 eV is DD-RSH-CAM's by our DFT code. These values leave out spin–orbit coupling, which hardly changes the ground state's gap. DD-RSH-CAM's share of exact exchange falls from 100% at short range to 39% at long range, which is the inverse of the crystal's electronic permittivity, and is half way between at 0.4 Å. Where a band edge is made of d levels whose shell isn't full, DD-RSH-CAM's gap can be far too wide: by 1 to 3 eV in the monoxides from MnO to NiO (Liu et al., 2020, J. Phys.: Condens. Matter 32, 015502). In our tests it is 0.7 eV too wide in TiO₂, whose shell is empty, and in LiCoO₂, whose cobalt has no moment, it is 6.5 eV where HSE06 gives 4.2.", "Only its likeliest places were calculated, so a lower one may have been missed. Only the nearest neighbours are listed, so longer bonds may be left out.", "The remaining notes are on the crystal's structure and ground state.", "In a wide-gap oxide of Ti, V, Nb, Ta, Mo or W, the gap in r²SCAN is typically 0 to 15% below the measured edge of absorption, by our tests."], "caution": "Some of these results are doubtful; see the notes after them.", "values": {"host_band_gap_eV": 8.74, "stable_charges": [1, -1], "further_charges_may_be_stable": true, "transition_levels": [{"charges": "+1/-1", "above_valence_band_eV": 6.19, "below_conduction_band_eV": 2.55}]}, "structure": {"cell": {"a": 12.874, "b": 6.27, "c": 7.874, "beta": 115.82}, "sites": [["Rb", "4i", 0.0104, 0, 0.2368], ["Rb", "4i", 0.3444, 0, 0.2553], ["W", "4i", 0.3257, 0, 0.7774], ["O", "4i", 0.1746, 0, 0.6258], ["O", "4i", 0.4097, 0, 0.6472], ["O", "8j", 0.1421, 0.2681, 0.0782]], "relaxed_in": "r²SCAN", "starting_structure": "a measured one from the Crystallography Open Database"}, "ground_state": {"method": "r²SCAN", "program": "our DFT code", "energy_above_hull_meV_per_atom": 0, "magnetic_order": "none"}, "notes_on_the_results": {"notes": ["As the Fermi level rises through the gap, the defect's charge goes from +1 to −1. (+1/−1) lies 6.19 eV above the valence-band top and 2.55 eV below the conduction-band bottom. It takes more than one electron at once, but there the charge 0 lies 0.03 eV higher, so near that a negative U isn't shown.", "Counting from the valence-band top, the study from r²SCAN's energies, in HSE06's gap of 6.2 eV, has (+1/−1) at 4.19 eV. That puts (+1/−1) 1.98 eV below HSE06's conduction-band bottom.", "At a charge of +1, it has 2 O at 1.18 to 1.24 Å. At a charge of −1, it has 1 W at 2.02 Å and 1 O at 2.46 Å.", "At a charge of 0, DD-RSH-CAM leaves a force of 1.3 eV/Å, net of any in the perfect cell, on an atom of a localised state that misses being stable by 0.03 eV, so that state might gain up to some tenths of an eV by relaxing."]}, "run_times": {"this_property": ["Our DFT code, r²SCAN DFPT permittivity and Born charges with their ground state (14 atoms, 36 k-points, further k-points of its own for the field's response): 13 s on 16 vCPUs (AMD EPYC).", "Our DFT code, RPA@r²SCAN dielectric matrix at one q-point with its ground state (14 atoms, 3 k-points, 1,193 empty bands, 150 eV screening cutoff): 26 s on 16 vCPUs (AMD EPYC).", "Our DFT code, DD-RSH-CAM single point (14 atoms, 3×3×3 k-mesh): 55 s on 16 vCPUs (AMD EPYC).", "Our DFT code, DD-RSH-CAM's screened stand-in single point with band energies (14 atoms, 3×3×3 k-mesh, bands at 3 k-points): 85 s on 16 vCPUs (Intel Xeon).", "Our DFT code, r²SCAN single point (14 atoms, 36 k-points): 11 s on 4 vCPUs (Intel Xeon Platinum 8259CL).", "Our DFT code, HSE06 single point with band energies (14 atoms, 3×3×3 k-mesh, bands at 3 k-points): 88 s on 16 vCPUs (Intel Xeon).", "Our DFT code, r²SCAN single point with band energies (14 atoms, 75 k-points, bands at 4 k-points): 16 s on 4 vCPUs (Intel Xeon 6975P-C).", "Our DFT code, r²SCAN DFPT Γ-point phonons, permittivity and Born charges with their ground state (14 atoms, 36 k-points, further k-points of its own for the field's response): 51 s on 4 vCPUs (Intel Xeon 6975P-C).", "pydefect, finite-size charge corrections, 13 runs: 2 to 6 s each on 4 vCPUs, summing to 32 s.", "Its runs, timed or not, include those on the perfect crystal, and the semilocal search for the defect's structures."]}}